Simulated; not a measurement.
{"formula": "RbKTl2Te2", "space_group": "P-3m1", "property": "electric field gradients and quadrupole couplings", "method": {"name": "r²SCAN+rVV10", "program": "dft", "known_error": "In our tests on 74 crystals, 83 quadrupole couplings of various elements lay typically 10% from the measured ones, and within 25% four times in five, though small ones can be far off."}, "notes": ["The gradients are for atoms at rest. Vzz is the tensor's principal value of largest size. A coupling is the size of eQVzz/h, for the isotope's tabulated quadrupole moment Q (Stone, IAEA, INDC(NDS)-0833, 2021).", "Spin–orbit coupling is left out, which can move the gradients at and beside Tl and Te. In our tests it moved some heavy elements' by next to nothing, and Bi's in Bi₂Se₃ by over half.", "We haven't compared a gradient at Tl with measurement, so the known error doesn't cover it.", "The remaining notes are on the crystal's structure and ground state.", "The gap in r²SCAN+rVV10 is typically 20 to 30% too narrow, by our tests.", "With spin–orbit coupling a gap in r²SCAN+rVV10 is usually too narrow, so it needn't be nearer the real one than the gap without."], "structure": {"cell": {"a": 5.748, "c": 7.512}, "sites": [["Rb", "1a", 0, 0, 0], ["K", "1b", 0, 0, 0.5], ["Tl", "2d", "1/3", "2/3", 0.277], ["Te", "2d", "1/3", "2/3", 0.7329]], "relaxed_in": "r²SCAN+rVV10", "starting_structure": "a calculated one from the Alexandria database"}, "values": {"sites": {"Rb": {"Vzz_1e21_V_per_m2": 3.86, "asymmetry": 0.0, "isotope": "87Rb", "quadrupole_coupling_size_MHz": 12.4, "highest_NQR_line_MHz": 6.22}, "K": {"Vzz_1e21_V_per_m2": 1.75, "asymmetry": 0.0, "Vzz_axis": "along c (towards a neighbouring Rb)", "isotope": "39K", "quadrupole_coupling_size_MHz": 2.55, "highest_NQR_line_MHz": 1.28}, "Tl": {"Vzz_1e21_V_per_m2": 9.55, "asymmetry": 0.0}, "Te": {"Vzz_1e21_V_per_m2": -5.4, "asymmetry": 0.0}}}, "ground_state": {"method": "r²SCAN+rVV10", "program": "dft", "energy_above_hull_meV_per_atom": 23, "magnetic_order": "none"}, "run_times": {"this_property": ["r²SCAN+rVV10 single point with electric field gradients (6 atoms, 240 k-points): 17 s on 4 vCPUs (Intel Xeon)."]}}